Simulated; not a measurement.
{"formula": "ScMn2", "space_group": "Cmcm", "property": "orbital make-up of the electronic states", "method": {"name": "r²SCAN, with Löwdin's projections of the states", "program": "our DFT code", "known_error": "In our tests on 61 crystals, our DFT code and VASP agreed within 0.05 eV on a centre and 1 point on a share nine times in ten, but another choice of orbitals often changes a share by 10 to 60% of itself, and typically moves a centre by 0.1 eV, or by 0.3 for an early metal's d and 0.7 for a metal's p."}, "notes": ["Our DFT code projects the states on free atoms' orbitals, made orthogonal by Löwdin's method, and our own script averages over energy, so counts and shares are approximate.", "A shell's centre is the mean energy of the middle 80% of its filled states, over all its element's atoms, and its marks are the means around their 10% and 90% points. Its count includes its share of the bonds, so a formally empty shell has one too.", "Energies are from the Fermi level, and states are counted down to −12 eV, or −17 for Sc 3d. A shell may have gaps between its marks, so its centre is a mean and needn't be a level. Weight in a distant band can pull a mark far out, and the centre too.", "Densities of states are of both spins, and are converged to about 5%, except beside narrow peaks and in dips. Those at the Fermi level are averaged over about 0.1 eV, so beside a steep edge they take in its tail.", "The rest of the states lies in shells that aren't named, such as most elements' outer s, or in no orbital, as between the atoms. Most metals' empty p shells aren't projected on, so their neighbours' counts and shares take in part of that weight.", "The d shell of Sc is wide enough to take in part of the neighbours' states, so its weight in the filled states and at the Fermi level can be too high.", "The remaining notes are on the crystal's structure and ground state.", "A non-collinear magnetic order, of which none was calculated, may be lower.", "r²SCAN can give a metal moments that are too large, or that the real one lacks, and can choose the wrong order.", "r²SCAN's large moments on Mn made several metals' volumes over 5% too large in our tests."], "caution": "The crystal's structure or ground state is in some doubt; see the notes after the results.", "structure": {"cell": {"a": 5.269, "b": 8.97, "c": 8.496}, "sites": [["Sc", "8f", 0, 0.3296, 0.0634], ["Mn", "4a", 0, 0, 0], ["Mn", "4c", 0, 0.8121, 0.25], ["Mn", "8g", 0.2488, 0.5684, 0.25]], "relaxed_in": "r²SCAN", "starting_structure": "a calculated one from the Materials Project"}, "values": {"filled_shells": {"Sc 3d": {"electrons_per_atom": 2.0, "centre_eV": -1.44, "lower_mark_eV": -3.8, "upper_mark_eV": -0.2}, "Mn 3d": {"electrons_per_atom": 5.7, "centre_eV": -2.9, "lower_mark_eV": -4.0, "upper_mark_eV": -0.9}}, "states_at_the_fermi_level_per_eV_per_atom": 0.76, "mean_states_per_eV_per_atom_in_ranges_from_the_fermi_level": {"−1.5 to 0 eV": 0.88, "−0.3 to 0 eV": 0.85, "0 to 0.3 eV": 0.69, "0 to 1.5 eV": 1.22}, "shares_at_the_fermi_level_percent": {"Mn 3d": 43, "Sc 3d": 37, "the rest": 20}, "states_at_the_fermi_level_per_eV_per_atom_of_its_element": {"Sc 3d": 0.85, "Mn 3d": 0.49}}, "ground_state": {"method": "r²SCAN", "program": "our DFT code", "energy_above_hull_meV_per_atom": 7, "magnetic_order": "ferrimagnetic"}, "notes_on_the_results": {"notes": ["Within 1.5 eV of the Fermi level the density of states, per eV and atom and averaged over about 0.1 eV, is highest (1.70) at +1.10 eV. Within 1.5 eV of the Fermi level it is lowest (0.52) at the lower end of that range.", "The remaining notes are on the crystal's structure and ground state.", "The crystal's relaxation began in space group P6_3/mmc with 12 atoms in the primitive cell, and didn't keep that symmetry.", "The crystal lies 7 meV per atom above another structure of this formula, one built by analogy with a form of ScFe₂, in space group Fd-3m.", "Its opposed Mn moments are equal, as in an antiferromagnet, and it counts as ferrimagnetic only because no symmetry relates their sites.", "Against the structure on which the magnetic orders were first compared, the lowest one's relaxation strains the crystal by up to 3.5% and shifts atoms by up to 0.16 Å."]}, "run_times": {"this_property": ["Our DFT code, r²SCAN single point with density of states (12 atoms, 320 k-points, 1,800-point k-mesh for the density of states, spin-polarised): 53 s on 16 vCPUs (AMD EPYC)."]}}